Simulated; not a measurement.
{"series": "Binding of C₅H₅N, to give M(III) with 1 × pyridine, at a net charge of +3", "what_changes": "the element M", "about": "These values are gathered from the members' own records, and the series may have further members that aren't given here. A pair of members is compared in the methods that have both. The methods disagree on it if two put it in opposite orders, each by more than any stated margin, and it's otherwise too close to tell if one is within that margin. Signs are counted likewise. A percentage is null where the mean size is within the margin. Agreement between methods doesn't show that they're right.", "quantities": [{"quantity": "log₁₀ K of binding, with 12 outer waters", "methods_and_checks": ["Single points in def2-TZVPD and SMD water, with any CCSD(T) in a local approximation (DLPNO) and near its basis limit, on B3LYP-D4's structures and vibrations of the lowest forms that a learned potential proposed, at 25 °C. Any CCSD(T) has ωB97M-V's outer waters. All methods share their arrangements, which scatter by about 6 kJ/mol a solute, so small differences between members may be chance. Against 553 binding constants that were measured, or follow from measured constants, ωB97M-V's values with 12 outer waters were 2.5 powers of ten off on average (50% of their mean size), with a mean error of +1.8. The other methods' average misses were: PBE0-D3(BJ) 3.3, r²SCAN-D4 2.9, CCSD(T) 2.5 (on 131). Between like-charged cases that differ only in the ion or the ligand, the 2741 changes were off by 67% of their measured mean size, and 92% of the 1754 of a power of ten or more had the right sign. Within one oxidation state, the 2708 changes were off by 67% of their measured mean size, and 92% of the 1736 of a power of ten or more had the right sign. The check of ωB97M-V, whose marks were 2 powers of ten, 50% and 85%, was missed."], "members": [{"member": "Fe", "note": "[Fe(H₂O)₆]³⁺ + C₅H₅N ⇌ [Fe(C₅H₅N)(H₂O)₅]³⁺ + H₂O.", "ωB97M-V": 1.2, "PBE0-D3(BJ)": 1.7, "r²SCAN-D4": 0.7}, {"member": "Ga", "note": "[Ga(H₂O)₆]³⁺ + C₅H₅N ⇌ [Ga(C₅H₅N)(H₂O)₅]³⁺ + H₂O.", "ωB97M-V": 4.0, "PBE0-D3(BJ)": 4.3, "r²SCAN-D4": 3.6, "CCSD(T)": 4.1}, {"member": "Ru", "note": "[Ru(H₂O)₆]³⁺ + C₅H₅N ⇌ [Ru(C₅H₅N)(H₂O)₅]³⁺ + H₂O.", "ωB97M-V": 8.9, "PBE0-D3(BJ)": 9.0, "r²SCAN-D4": 8.9}, {"member": "In", "note": "[In(H₂O)₆]³⁺ + C₅H₅N ⇌ [In(C₅H₅N)(H₂O)₅]³⁺ + H₂O.", "ωB97M-V": 5.7, "PBE0-D3(BJ)": 6.7, "r²SCAN-D4": 6.0, "CCSD(T)": 5.9}], "agreement": {"margin": 0.5, "all methods": {"on_each_member's_sign": {"agree": 4, "disagree": 0}, "on_each_pair's_order": {"agree": 6, "disagree": 0}}, "PBE0-D3(BJ) against ωB97M-V": {"on_each_member's_sign": {"agree": 4, "disagree": 0}, "on_each_pair's_order": {"agree": 6, "disagree": 0}, "mean_difference": 0.475, "mean_absolute_difference_as_percent_of_the_mean_size": 9.6, "mean_absolute_difference_in_changes_between_members_as_percent_of_their_mean_size": 11.7}, "r²SCAN-D4 against ωB97M-V": {"on_each_member's_sign": {"agree": 4, "disagree": 0}, "on_each_pair's_order": {"agree": 6, "disagree": 0}, "mean_difference": -0.15, "mean_absolute_difference_as_percent_of_the_mean_size": 6.1, "mean_absolute_difference_in_changes_between_members_as_percent_of_their_mean_size": 11.3}, "CCSD(T) against ωB97M-V": {"on_each_member's_sign": {"agree": 2, "disagree": 0}, "on_each_pair's_order": {"agree": 1, "disagree": 0}, "mean_difference": 0.15, "mean_absolute_difference_as_percent_of_the_mean_size": 3.1, "mean_absolute_difference_in_changes_between_members_as_percent_of_their_mean_size": 5.9}}}, {"quantity": "log₁₀ K of binding, with no outer waters", "methods_and_checks": ["Single points in def2-TZVPD and SMD water, with any CCSD(T) in a local approximation (DLPNO) and near its basis limit, on B3LYP-D4's structures and vibrations of the lowest forms that a learned potential proposed, at 25 °C. Each species' form was chosen by ωB97M-V, allowing for outer waters, and so needn't be its lowest without them, or in another method. Against 553 binding constants that were measured, or follow from measured constants, ωB97M-V's values with no outer waters were 9.3 powers of ten off on average (185% of their mean size), with a mean error of +9.3. The other methods' average misses were: PBE0-D3(BJ) 10.0, r²SCAN-D4 10.1, LC-ωPBE-D3(BJ) 10.4, CCSD(T) 9.1 (on 188). Between like-charged cases that differ only in the ion or the ligand, the 2741 changes were off by 121% of their measured mean size, and 93% of the 1754 of a power of ten or more had the right sign. Within one oxidation state, the 2708 changes were off by 120% of their measured mean size, and 93% of the 1736 of a power of ten or more had the right sign. The check of ωB97M-V, whose marks were 2 powers of ten, 50% and 85%, was missed."], "members": [{"member": "Fe", "note": "[Fe(H₂O)₆]³⁺ + C₅H₅N ⇌ [Fe(C₅H₅N)(H₂O)₅]³⁺ + H₂O.", "ωB97M-V": 3.2, "PBE0-D3(BJ)": 4.1, "r²SCAN-D4": 3.6, "LC-ωPBE-D3(BJ)": 4.6}, {"member": "Ga", "note": "[Ga(H₂O)₆]³⁺ + C₅H₅N ⇌ [Ga(C₅H₅N)(H₂O)₅]³⁺ + H₂O.", "ωB97M-V": 3.6, "PBE0-D3(BJ)": 4.2, "r²SCAN-D4": 3.6, "LC-ωPBE-D3(BJ)": 4.8, "CCSD(T)": 3.8}, {"member": "Ru", "note": "[Ru(H₂O)₆]³⁺ + C₅H₅N ⇌ [Ru(C₅H₅N)(H₂O)₅]³⁺ + H₂O.", "ωB97M-V": 9.3, "PBE0-D3(BJ)": 10.8, "r²SCAN-D4": 11.2, "LC-ωPBE-D3(BJ)": 10.7}, {"member": "In", "note": "[In(H₂O)₆]³⁺ + C₅H₅N ⇌ [In(C₅H₅N)(H₂O)₅]³⁺ + H₂O.", "ωB97M-V": 4.3, "PBE0-D3(BJ)": 5.0, "r²SCAN-D4": 4.3, "LC-ωPBE-D3(BJ)": 5.4, "CCSD(T)": 4.4}], "agreement": {"margin": 0.5, "all methods": {"on_each_member's_sign": {"agree": 4, "disagree": 0}, "on_each_pair's_order": {"agree": 5, "disagree": 0, "too_close_to_tell": 1}}, "PBE0-D3(BJ) against ωB97M-V": {"on_each_member's_sign": {"agree": 4, "disagree": 0}, "on_each_pair's_order": {"agree": 5, "disagree": 0, "too_close_to_tell": 1}, "mean_difference": 0.925, "mean_absolute_difference_as_percent_of_the_mean_size": 18.1, "mean_absolute_difference_in_changes_between_members_as_percent_of_their_mean_size": 15.3}, "r²SCAN-D4 against ωB97M-V": {"on_each_member's_sign": {"agree": 4, "disagree": 0}, "on_each_pair's_order": {"agree": 5, "disagree": 0, "too_close_to_tell": 1}, "mean_difference": 0.575, "mean_absolute_difference_as_percent_of_the_mean_size": 11.3, "mean_absolute_difference_in_changes_between_members_as_percent_of_their_mean_size": 32.1}, "LC-ωPBE-D3(BJ) against ωB97M-V": {"on_each_member's_sign": {"agree": 4, "disagree": 0}, "on_each_pair's_order": {"agree": 5, "disagree": 0, "too_close_to_tell": 1}, "mean_difference": 1.27, "mean_absolute_difference_as_percent_of_the_mean_size": 25.0, "mean_absolute_difference_in_changes_between_members_as_percent_of_their_mean_size": 5.8}, "CCSD(T) against ωB97M-V": {"on_each_member's_sign": {"agree": 2, "disagree": 0}, "on_each_pair's_order": {"agree": 1, "disagree": 0}, "mean_difference": 0.15, "mean_absolute_difference_as_percent_of_the_mean_size": 3.8, "mean_absolute_difference_in_changes_between_members_as_percent_of_their_mean_size": 14.3}}}, {"quantity": "the product's shortest bond from the centre to that ligand, in Å", "methods_and_checks": ["B3LYP-D4 in C-PCM water, with no outer waters. Each species' form was chosen by ωB97M-V, allowing for outer waters, and so needn't be its lowest without them, or in another method."], "members": [{"member": "Fe", "note": "In [Fe(C₅H₅N)(H₂O)₅]³⁺.", "B3LYP-D4": 2.079}, {"member": "Ga", "note": "In [Ga(C₅H₅N)(H₂O)₅]³⁺.", "B3LYP-D4": 2.017}, {"member": "Ru", "note": "In [Ru(C₅H₅N)(H₂O)₅]³⁺.", "B3LYP-D4": 2.058}, {"member": "In", "note": "In [In(C₅H₅N)(H₂O)₅]³⁺.", "B3LYP-D4": 2.192}]}]}